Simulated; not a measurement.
{"formula": "Rh2S3", "space_group": "Pbcn", "property": "the formation energy and the cohesive energy", "method": {"name": "the RPA on formation and cohesion, starting from the crystal as relaxed in r²SCAN", "program": "VASP 6.6.1", "as_run": ["VASP calculated the energy by the RPA, with exact exchange, on r²SCAN's orbitals, for the structure that r²SCAN relaxed, and moved no atom."], "by_quantity": ["formation energy, cohesive energy: RPA"], "in_general": "Exact exchange plus correlation in the random-phase approximation (RPA), on r²SCAN's orbitals, for the relaxed crystal, its elements and most free atoms, without vibrations. It takes metals and magnets. In our tests it missed 41 measured formation enthalpies by 0.05 eV per atom on average, and r²SCAN by 0.07. Twelve light insulators' cohesive energies were 0.1 to 0.4 eV per atom below the measurements in Goldzak et al. (2022). VASP gives the exchange and correlation energies. In a second check, our DFT code repeats them for the crystal and most elements, but no free atom. Our own scripts combine and extrapolate runs with several cutoffs, k-meshes, boxes and frozen cores.", "caveats": ["The error is judged from the changes with the k-mesh and from tests against a second program. The cohesive energy's error also has an allowance for the free atoms, which is largest, and partly a guess, for an open d shell. Both errors leave out the RPA's own error.", "The RPA's orbitals, r²SCAN's and not PBEsol's, were chosen here partly because they matched measured energies and volumes slightly better, in tests that may have included this crystal."]}, "notes": ["VASP calculated the energy by the RPA, with exact exchange, on r²SCAN's orbitals, for the structure that r²SCAN relaxed, and moved no atom.", "The error is judged from the changes with the k-mesh and from tests against a second program. The cohesive energy's error also has an allowance for the free atoms, which is largest, and partly a guess, for an open d shell. Both errors leave out the RPA's own error. Between two forms of one formula the elements cancel, which usually leaves an error of 0.01 to 0.025 eV per atom. The calculations went as far as 24 k-points for Rh₂S₃."], "values": {"formation_energy_by_the_RPA_in_eV_per_atom": -0.55, "cohesive_energy_by_the_RPA_in_eV_per_atom": 4.45}, "structure": {"cell": {"a": 8.513, "b": 6.005, "c": 6.163}, "sites": [["Rh", "8d", 0.1064, 0.2487, 0.0327], ["S", "4c", 0, 0.548, 0.25], ["S", "8d", 0.1515, 0.1092, 0.3935]], "relaxed_in": "r²SCAN", "starting_structure": "a measured one from the Crystallography Open Database"}, "notes_on_the_results": {"notes": ["Formation energy by the RPA: −0.55 ± 0.03 eV per atom, from fcc Rh (space group Fm-3m) and orthorhombic S₈ (space group Fddd), whose energies were found beforehand. That form of S is over our size limit for this set-up of the RPA, so its energy is taken as that of rhombohedral S₆ (space group R-3), less the 40 meV per atom by which r²SCAN+rVV10 puts that above it. Solid Rh and S are as r²SCAN+rVV10 relaxed them.", "r²SCAN itself gives a formation energy of −0.626 eV per atom.", "Cohesive energy by the RPA: 4.45 ± 0.11 eV per atom, from free atoms, without zero-point motion. For comparison, it gives 5.7 ± 0.3 for fcc Rh and 2.73 for orthorhombic S₈, in eV per atom.", "r²SCAN itself gives a cohesive energy of 4.57 eV per atom. On the same structure as the RPA, exact exchange alone gives 0.7 eV per atom."], "on_the_method": {"uncertainty_of_the_calculation": {"formation energy": "0.03 eV per atom", "cohesive energy": "0.11 eV per atom"}}}, "run_times": {"this_calculation": ["Choice of k-meshes: 1 s on 4 vCPUs (Intel Xeon).", "VASP, r²SCAN ground state (20 atoms, 864 k-points): 36 min on 16 vCPUs (AMD EPYC).", "VASP, RPA@r²SCAN total energy with its ground state (20 atoms, 4 k-points, 460 eV cutoff, all bands, 307 eV response cutoff): 6.3 h on 32 vCPUs (AMD EPYC).", "VASP, RPA@r²SCAN total energy at reduced cutoffs with its ground state, 3 runs (20 atoms, 380 eV cutoff, bands to 220 eV, 150 eV response cutoff): from 19 min (4 k-points) to 5.1 h (24 k-points) on 32 vCPUs (AMD EPYC), summing to 6.8 h.", "Together these used 429 vCPU-hours."]}}